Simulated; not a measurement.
{"material": "Ruddlesden–Popper Sr₂TiO₄ with 2 La for Sr and 2 Sc for Ti in 4 formula units, in the lowest arrangement found, stress-free", "wanted": "its permittivity, soft modes and gap, as a capacitor's dielectric", "series": ["Ruddlesden–Popper Sr₂TiO₄ with 2 La for Sr and 2 M for Ti in 4 formula units, in the lowest arrangement found, stress-free: M changes", "Ruddlesden–Popper Sr₂TiO₄ with 2 La for Sr in 4 formula units, made neutral, in the lowest arrangement found, stress-free: what makes it neutral changes", "Ruddlesden–Popper Sr₂TiO₄ with n times 1 La for Sr and 1 Sc for Ti, in the lowest arrangement found, stress-free: the share changes"], "method": "Plane-wave PAW DFT in VASP 6.6.1 (a patched build, r10), at 0 K and without spin, in a neutral periodic cell, Sr₆La₂Ti₂Sc₂O₁₆. It has a cutoff of 600 eV, mostly the GW potentials, a correction for Pulay stress, and 8 k-points, moved a quarter of a step off Γ. The learned potential PET-MAD relaxed all 18 distinct arrangements of the added and missing atoms. It then searched for distortions from 192 shaken starts, and PBEsol relaxed its lowest 6 minima and went on from the lowest. The arrangements had two searches, of which the second and longer favoured symmetric ones, and replaced the first only if PBEsol put it 3 meV per formula unit lower. As the cell repeats, its added La and Sc atoms form endless rows of sites under 4 Å apart. Each functional relaxed the atoms and the lattice itself, and went on downhill wherever a vibration at Γ was unstable, alone or with a strain, whose stiffness was taken from the learned potential. So only distortions with this cell's period were tried. Force constants are by central differences: along all 81 directions in PBEsol, and along the soft and polar ones (13 in r²SCAN+rVV10 and 13 in the LDA) in the others, with PBEsol's between the rest. Optical permittivities and Born charges are by perturbation theory, which VASP doesn't have for meta-GGAs. So each permittivity that is labelled r²SCAN+rVV10 has that functional's structure and forces, but PBEsol's optical part and Born charges on that structure. For fields of 1 MV/cm, the atoms are relaxed at fixed strain under the field's forces on their zero-field Born charges, with the symmetry that the field leaves. Gaps are on a finer mesh through Γ. A hybrid's is for the r²SCAN+rVV10 structure, as PBEsol's gap there plus the hybrid's change from it on a coarse mesh. The dielectric-dependent hybrid is PBE0 with its share of exact exchange set to 1 over PBEsol's mean optical permittivity there.", "definitions": "Permittivities are relative and at fixed strain, for one domain with classical ions at 0 K, and have no part from moving walls, hopping defects or carriers. a, b and c are the conventional axes of the ideal Ruddlesden–Popper structure, as this cell deforms them. Where it shears them, values along a, b and c are along the three perpendicular directions that lie nearest to them. A mean is a third of the trace. A numerical range is for every force constant being 0.1 eV/Å² stiffer or softer, and a permittivity is given as over a value where a direction that carries a dipole is too flat to resolve. The permittivity between two fields is the change in electric displacement over the change in field, each applied to the relaxed cell. An axis's soft mode is the lowest transverse vibration that gives at least a tenth of the ions' permittivity along it, or else the one that gives most. Where several give about a tenth, a slight change in the forces can change which that is. A negative frequency is an imaginary one. A polar distortion is one that allows a polarisation which the ions on their ideal sites wouldn't, and may be only a dopant's off-centring. Shifts are from the nearest ideal sites, less the anions' mean shift. Their polarisation has no part from the electrons, and includes that of the atoms that move around a dopant or vacancy, which isn't ferroelectricity. Space groups hold within 0.012 Å, and coordinations are Hoppe's effective ones. A cell's framework is the bonds of the cations on Ti's sites, up to 1.3 times each one's mean length. The cell counts as its phase while it keeps most of the ideal framework's bonds, gains few others, and keeps roughly its shape, so it may be tilted, distorted, or rebuilt around a dopant.", "known_errors": ["Against measurements, where the first method is judged by marks that were set beforehand. In these checks alone, a cell with any polar distortion counts as having a 1/ε of 0, since none of the measured crystals is ferroelectric.", "1/ε of titanates and KTaO₃ at room temperature, in r²SCAN+rVV10, PBEsol and the LDA: 5 values are off by a mean 46%, 61% and 32%, or with signs −43%, −61% and −12% (mark 20%). That misses. Scored again afterwards, with each polar cell's own permittivity: 5 values are off by a mean 36%, 42% and 32%, or with signs −33%, −41% and −12%.", "1/ε of rutile, titanates and BaZrO₃ under 50 K, in r²SCAN+rVV10, PBEsol and the LDA: 6 values are off by a mean 32%, 49% and 31%, or with signs −27%, −49% and −2.7% (mark 20%). That misses.", "1/ε between undoped oxides or their axes, in r²SCAN+rVV10, PBEsol and the LDA: 20 changes are off by 23%, 24% and 26% of their mean size (mark 50%); the sign is right in 20, 20 and 20 of 20 (mark 80%). That passes. Scored again afterwards, with each polar cell's own permittivity: 20 changes are off by 24%, 26% and 26% of their mean size; the sign is right in 20, 19 and 20 of 20.", "1/ε with doping or alloying, in rutile, perovskites and MgO, where Al in rutile has only a sign, in r²SCAN+rVV10, PBEsol and the LDA: 7 changes are off by 132%, 122% and 136% of their mean size (mark 50%); the sign is right in 8, 5 and 7 of 10 (mark 80%). That misses. Scored again afterwards, with each polar cell's own permittivity: 7 changes are off by 62%, 72% and 63% of their mean size; the sign is right in 8, 6 and 7 of 10.", "Whether a crystal, alloy or strained film is ferroelectric when cold, in r²SCAN+rVV10, PBEsol and the LDA: it's right in 17, 15 and 17 of 19 (mark 80%). That passes.", "SrTiO₃'s permittivity between ±1 MV/cm at room temperature, from a fit that is probably extrapolated, and which of two directions in rutile a field lowers more, in r²SCAN+rVV10, PBEsol and the LDA: 1 value is off by 39%, 54% and 17%, or with signs 39%, 54% and 17% (mark 30%); the sign is right in 1, 1 and 1 of 1 (mark 100%). That misses.", "Undoped oxides' soft modes at room temperature, in r²SCAN+rVV10, PBEsol and the LDA: 11 values are off by a mean 17%, 27% and 15%, or with signs −14%, −27% and −9% (mark 15%). That misses.", "Undoped oxides' lattice constants at room temperature, in r²SCAN+rVV10, PBEsol and the LDA: 12 values are off by a mean 0.2%, 0.3% and 1.2%, or with signs −0.2%, −0.3% and −1.2% (mark 0.5%). That passes.", "Undoped oxides' optical permittivity, which for the first method is PBEsol's on its structure, in r²SCAN+rVV10, PBEsol and the LDA: 7 values are off by a mean 15%, 16% and 15%, or with signs 15%, 16% and 15% (mark 10%). That misses.", "Undoped oxides' gaps, mostly optical ones, in HSE06, the dielectric-dependent hybrid, r²SCAN+rVV10, PBEsol and the LDA: 18 values are off by a mean 8%, 6%, 29%, 42% and 40%, or with signs −2.6%, 3.0%, −29%, −42% and −40% (mark 10%); 11 changes are off by 38%, 20%, 38%, 48% and 43% of their mean size (mark 50%); the sign is right in 10, 11, 10, 9 and 10 of 11 (mark 80%). That passes.", "A ferroelectric cell's permittivity is that of one frozen domain. So a dopant or strain that makes it more polar can lower it here, and yet raise it at room temperature, by bringing the Curie point nearer. No such permittivity has a check against measurements.", "A finer k-mesh moved a soft mode's force constant by up to 0.1 eV/Å² in rutile, anatase and SrTiO₃, which is about 3% of a permittivity of 100, and 30% of one of 1,000. Equivalent axes can differ by as much. Four cases were repeated whole on finer meshes, which moved their gaps by under 1%.", "In the first 63 repeats in Quantum ESPRESSO, with other potentials, PBEsol's 1/ε differed by a median 3%. Soft crystals differed more: KTaO₃'s permittivity was about 330 here and 2,500 there, and BaO's 109 and 75.", "A doped cell is one arrangement, and not an average over them. So the arrangement, and the cell's shape, can decide the sign of a change, and of a trend with the share.", "The learned potential slightly favours polar forms. Of the first 135 cells that were searched again from another seed, two ended lower, by 1 and 4 meV per formula unit. "], "static_permittivity_along_a_b_c": {"r²SCAN+rVV10": [28.9, 28.9, 19.6], "PBEsol": [30.0, 30.0, 20.3], "LDA": [28.2, 28.2, 19.2]}, "mean_static_permittivity": {"r²SCAN+rVV10": 25.8, "PBEsol": 26.8, "LDA": 25.2}, "principal_static_permittivities": {"r²SCAN+rVV10": [19.4, 26.5, 31.5], "PBEsol": [20.1, 27.8, 32.3], "LDA": [19.1, 26.0, 30.6]}, "optical_permittivity_along_a_b_c": {"PBEsol on the r²SCAN+rVV10 structure": [4.74, 4.74, 4.66], "PBEsol": [4.73, 4.73, 4.63], "LDA": [4.75, 4.75, 4.67]}, "along b (the most polarisable axis in PBEsol)": {"static_permittivity's_numerical_range": {"r²SCAN+rVV10": [28.3, 29.6], "PBEsol": [29.3, 30.7], "LDA": [27.6, 28.8]}, "permittivity_between_fields_of_±1_MV_per_cm": {"r²SCAN+rVV10": 29.0, "PBEsol": 29.9, "LDA": 28.1}, "polarisation_gained_in_each_field_uC_per_cm2": {"r²SCAN+rVV10": [2.47, 2.49], "PBEsol": [2.55, 2.56], "LDA": [2.4, 2.4]}, "energy_stored_in_each_field_J_per_cm3": {"r²SCAN+rVV10": [1.23, 1.25], "PBEsol": [1.27, 1.28], "LDA": [1.19, 1.2]}}, "soft_mode_along_a_b_c_per_cm": {"r²SCAN+rVV10": [150, 150, 208], "PBEsol": [150, 150, 200], "LDA": [155, 155, 210]}, "its_share_of_the_ions'_permittivity": {"r²SCAN+rVV10": [0.2, 0.2, 0.28], "PBEsol": [0.21, 0.21, 0.29], "LDA": [0.18, 0.18, 0.28]}, "the_cell's_lowest_and_highest_optical_vibration_per_cm": {"PBEsol": [74, 770]}, "gap_eV": {"r²SCAN+rVV10": 3.43, "PBEsol": 2.93, "LDA": 2.91, "HSE06": 4.64, "dielectric-dependent hybrid": 5.02}, "dielectric-dependent_hybrid's_share_of_exact_exchange": 0.212, "space_group": {"r²SCAN+rVV10": "Pc, with a polar distortion", "PBEsol": "Pc, with a polar distortion", "LDA": "Pc, with a polar distortion"}, "a_b_c_A": {"r²SCAN+rVV10": [3.964, 3.964, 12.525], "PBEsol": [3.967, 3.967, 12.421], "LDA": [3.927, 3.927, 12.313]}, "angles_deg": {"r²SCAN+rVV10": [90.1, 89.9, 89.6], "PBEsol": [90.1, 89.9, 89.6], "LDA": [90.1, 89.9, 89.5]}, "volume_per_formula_unit_A3": {"r²SCAN+rVV10": 98.38, "PBEsol": 97.74, "LDA": 94.93}, "mean_polar_shift_of_Ti_along_a_b_c_A": {"r²SCAN+rVV10": [-0.014, 0.014, 0.078], "PBEsol": [-0.017, 0.017, 0.078], "LDA": [-0.014, 0.014, 0.075]}, "polarisation_of_the_ions'_shifts_by_formal_charges_uC_per_cm2": {"r²SCAN+rVV10": 5.8, "PBEsol": 6.3, "LDA": 6.0}, "mean_angle_at_the_anions_that_join_octahedra_deg": {"r²SCAN+rVV10": 172.0, "PBEsol": 170.8, "LDA": 171.0}, "what_explains_them_in_r²SCAN+rVV10": {"by_element": {"Sr": {"mean_bond_A": 2.659, "shortest_bond_A": 2.396, "coordination": 7.9, "largest_shift_A": 0.06, "mean_PBEsol_born_charge_along_a_b_c_e": [2.38, 2.38, 2.7]}, "La": {"mean_bond_A": 2.526, "shortest_bond_A": 2.327, "coordination": 6.8, "largest_shift_A": 0.14, "mean_PBEsol_born_charge_along_a_b_c_e": [3.83, 3.83, 4.37]}, "Ti": {"mean_bond_A": 1.947, "shortest_bond_A": 1.92, "coordination": 5.8, "largest_shift_A": 0.08, "mean_PBEsol_born_charge_along_a_b_c_e": [5.92, 5.92, 4.88]}, "Sc": {"mean_bond_A": 2.07, "shortest_bond_A": 2.032, "coordination": 5.9, "largest_shift_A": 0.04, "mean_PBEsol_born_charge_along_a_b_c_e": [4.85, 4.85, 3.78]}, "O": {"largest_shift_A": 0.33, "mean_PBEsol_born_charge_along_a_b_c_e": [-2.72, -2.72, -2.64]}}, "framework's_bonds": {"ideal": 24, "lost": 0, "new": 0}, "valence_edge": {"over_the_mean_potential_at_the_oxygen_cores_eV": 121.57, "elements'_shares": {"O": 0.93}}, "conduction_edge": {"over_the_mean_potential_at_the_oxygen_cores_eV": 125.0, "elements'_shares": {"Ti": 0.72, "Sc": 0.16, "O": 0.05}}}, "changes": {"from": "Ruddlesden–Popper Sr₂TiO₄, stress-free", "1000 over the mean static permittivity": {"r²SCAN+rVV10": 19.9, "PBEsol": 22.0, "LDA": 20.2, "methods_agree_on_the_sign": "yes"}, "the permittivity between fields of ±1 MV/cm along the most polarisable axis": {"r²SCAN+rVV10": -38.4, "PBEsol": -52.2, "LDA": -37.7, "methods_agree_on_the_sign": "yes"}, "the gap, in eV": {"r²SCAN+rVV10": 1.0, "PBEsol": 0.93, "LDA": 0.92, "HSE06": 1.09, "dielectric-dependent hybrid": 1.2, "methods_agree_on_the_sign": "yes"}}, "second_code": {"method": "PBEsol in Quantum ESPRESSO 7.5, with PseudoDojo's norm-conserving potentials at 100 Ry, on VASP's PBEsol structure and k-points. It has its own optical permittivity, Born charges and forces, with the ions free only along VASP's responses to fields. A negative inverse means that this structure is unstable there.", "1000_over_each_principal_static_permittivity": {"VASP": [30.9, 35.9, 49.8], "Quantum ESPRESSO": [30.7, 35.8, 49.3]}, "mean_optical_permittivity": {"VASP": 4.7, "Quantum ESPRESSO": 4.67}, "its_pressure_less_VASP's_GPa": -0.4}, "r²SCAN+rVV10_structure": {"cell_A": [[3.979, 3.979, 0.0], [3.948, -3.948, 0.006], [-0.009, 0.009, -12.525]], "fractional_positions": {"Sr": "0.9943 0.5039 0.1446; 0.0050 0.4956 0.8553; 0.4932 0.0036 0.8556; 0.0068 0.0036 0.3556; 0.5057 0.5039 0.6446; 0.4950 0.4956 0.3553", "La": "0.5184 0.9840 0.1432; 0.9816 0.9840 0.6432", "Ti": "0.9999 0.4982 0.4948; 0.5001 0.4982 0.9948", "Sc": "0.4982 0.9998 0.4982; 0.0018 0.9998 0.9982", "O": "0.9734 0.5381 0.6628; 0.0282 0.4803 0.3421; 0.2351 0.2499 0.5185; 0.9501 0.9798 0.1663; 0.0274 0.0213 0.8272; 0.5499 0.9798 0.6663; 0.4726 0.0213 0.3272; 0.2649 0.2499 0.0185; 0.2429 0.7428 0.5044; 0.2571 0.7428 0.0044; 0.7569 0.2572 0.5004; 0.7597 0.7454 0.4866; 0.5266 0.5381 0.1628; 0.4718 0.4803 0.8421; 0.7403 0.7454 0.9866; 0.7431 0.2572 0.0004"}}, "run_times": ["a search with the learned potential PET-MAD (28 atoms): 107 s on 16 vCPUs (Intel Xeon).", "a search with the learned potential PET-MAD (28 atoms): 240 s on 32 vCPUs (AMD EPYC).", "PBEsol permittivity and Born charges by perturbation theory in Quantum ESPRESSO (28 atoms): 2,298 s on 16 vCPUs (Intel Xeon).", "PBEsol forces on displaced atoms in Quantum ESPRESSO, 3 runs (28 atoms): 407 to 624 s each on 16 vCPUs (AMD EPYC, Intel Xeon)."]}